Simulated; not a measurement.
{"material": "anatase TiO₂ with 1 Zr for Ti in 8 formula units, as a (001) film at 0% biaxial strain", "wanted": "its permittivity, soft modes and gap, as a capacitor's dielectric", "series": ["anatase TiO₂ with 1 Zr for Ti in 8 formula units, as a (001) film under biaxial strain: the strain changes", "anatase TiO₂ with 1 Zr for Ti in 8 formula units, as a (hkl) film at 0% biaxial strain: the film's plane changes", "anatase TiO₂ with 1 M for Ti in 8 formula units, as a (001) film at 0% biaxial strain: M changes"], "method": "Plane-wave PAW DFT in VASP 6.6.1 (a patched build, r10), at 0 K and without spin, in a neutral periodic cell, Ti₇ZrO₁₆. It has a cutoff of 600 eV, mostly the GW potentials, a correction for Pulay stress, and 8 k-points, moved a quarter of a step off Γ. The learned potential PET-MAD searched for distortions from 33 shaken starts, and PBEsol relaxed its lowest minimum. Each functional relaxed the atoms and the lattice itself, and went on downhill wherever a vibration at Γ was unstable, alone or with a strain, whose stiffness was taken from the learned potential. So only distortions with this cell's period were tried. The film is a bulk cell with no surfaces, which can stretch and shear out of its plane. Its strain is counted from the stress-free cell's lattice in the same functional, with the shear that its dopants' order gives it, and is positive in tension. Force constants are by central differences: along all 69 directions in PBEsol, and along the soft and polar ones (16 in r²SCAN+rVV10 and 16 in the LDA) in the others, with PBEsol's between the rest. Optical permittivities and Born charges are by perturbation theory, which VASP doesn't have for meta-GGAs. So each permittivity that is labelled r²SCAN+rVV10 has that functional's structure and forces, but PBEsol's optical part and Born charges on that structure. For fields of 1 MV/cm, the atoms are relaxed at fixed strain under the field's forces on their zero-field Born charges, with the symmetry that the field leaves. Gaps are on a finer mesh through Γ. A hybrid's is for the r²SCAN+rVV10 structure, as PBEsol's gap there plus the hybrid's change from it on a coarse mesh. The dielectric-dependent hybrid is PBE0 with its share of exact exchange set to 1 over PBEsol's mean optical permittivity there.", "definitions": "Permittivities are relative and at fixed strain, for one domain with classical ions at 0 K, and have no part from moving walls, hopping defects or carriers. a, b and c are the conventional axes of the ideal anatase structure, as this cell deforms them. Where it shears them, values along a, b and c are along the three perpendicular directions that lie nearest to them. A mean is a third of the trace. A numerical range is for every force constant being 0.1 eV/Å² stiffer or softer, and a permittivity is given as over a value where a direction that carries a dipole is too flat to resolve. The permittivity between two fields is the change in electric displacement over the change in field, each applied to the relaxed cell. An axis's soft mode is the lowest transverse vibration that gives at least a tenth of the ions' permittivity along it, or else the one that gives most. Where several give about a tenth, a slight change in the forces can change which that is. Even with no strain, a film's plane can split equal vibrations, and so their share. A negative frequency is an imaginary one. A polar distortion is one that allows a polarisation which the ions on their ideal sites wouldn't, and may be only a dopant's off-centring. Shifts are from the nearest ideal sites, less the anions' mean shift. Their polarisation has no part from the electrons, and includes that of the atoms that move around a dopant or vacancy, which isn't ferroelectricity. Space groups hold within 0.012 Å, and coordinations are Hoppe's effective ones. A cell's framework is the bonds of the cations on Ti's sites, up to 1.3 times each one's mean length. The cell counts as its phase while it keeps most of the ideal framework's bonds, gains few others, and keeps roughly its shape, so it may be tilted, distorted, or rebuilt around a dopant.", "known_errors": ["Against measurements, where the first method is judged by marks that were set beforehand. In these checks alone, a cell with any polar distortion counts as having a 1/ε of 0, since none of the measured crystals is ferroelectric.", "1/ε of rutile, anatase, SnO₂ and GeO₂ at room temperature, in r²SCAN+rVV10, PBEsol and the LDA: 7 values are off by a mean 27%, 31% and 21%, or with signs −23%, −31% and −19% (mark 20%). That misses.", "1/ε of rutile, titanates and BaZrO₃ under 50 K, in r²SCAN+rVV10, PBEsol and the LDA: 6 values are off by a mean 32%, 49% and 31%, or with signs −27%, −49% and −2.7% (mark 20%). That misses.", "1/ε between undoped oxides or their axes, in r²SCAN+rVV10, PBEsol and the LDA: 20 changes are off by 23%, 24% and 26% of their mean size (mark 50%); the sign is right in 20, 20 and 20 of 20 (mark 80%). That passes. Scored again afterwards, with each polar cell's own permittivity: 20 changes are off by 24%, 26% and 26% of their mean size; the sign is right in 20, 19 and 20 of 20.", "1/ε with doping or alloying, in rutile, perovskites and MgO, where Al in rutile has only a sign, in r²SCAN+rVV10, PBEsol and the LDA: 7 changes are off by 132%, 122% and 136% of their mean size (mark 50%); the sign is right in 8, 5 and 7 of 10 (mark 80%). That misses. Scored again afterwards, with each polar cell's own permittivity: 7 changes are off by 62%, 72% and 63% of their mean size; the sign is right in 8, 6 and 7 of 10.", "Anatase's soft mode under strain, with no measurement on strained rutile, in r²SCAN+rVV10, PBEsol and the LDA: 3 changes are off by 113%, 121% and 62% of their mean size (mark 50%); the sign is right in 3, 3 and 3 of 3 (mark 100%). That misses.", "SrTiO₃'s permittivity between ±1 MV/cm at room temperature, from a fit that is probably extrapolated, and which of two directions in rutile a field lowers more, in r²SCAN+rVV10, PBEsol and the LDA: 1 value is off by 39%, 54% and 17%, or with signs 39%, 54% and 17% (mark 30%); the sign is right in 1, 1 and 1 of 1 (mark 100%). That misses.", "Undoped oxides' soft modes at room temperature, in r²SCAN+rVV10, PBEsol and the LDA: 11 values are off by a mean 17%, 27% and 15%, or with signs −14%, −27% and −9% (mark 15%). That misses.", "Lattice constants from rutile to RuO₂, IrO₂ and SnO₂, in r²SCAN+rVV10, PBEsol and the LDA: 6 changes are off by 10%, 17% and 16% of their mean size (mark 20%); the sign is right in 6, 6 and 6 of 6 (mark 100%). That passes.", "Undoped oxides' lattice constants at room temperature, in r²SCAN+rVV10, PBEsol and the LDA: 12 values are off by a mean 0.2%, 0.3% and 1.2%, or with signs −0.2%, −0.3% and −1.2% (mark 0.5%). That passes.", "Undoped oxides' optical permittivity, which for the first method is PBEsol's on its structure, in r²SCAN+rVV10, PBEsol and the LDA: 7 values are off by a mean 15%, 16% and 15%, or with signs 15%, 16% and 15% (mark 10%). That misses.", "Undoped oxides' gaps, mostly optical ones, in HSE06, the dielectric-dependent hybrid, r²SCAN+rVV10, PBEsol and the LDA: 18 values are off by a mean 8%, 6%, 29%, 42% and 40%, or with signs −2.6%, 3.0%, −29%, −42% and −40% (mark 10%); 11 changes are off by 38%, 20%, 38%, 48% and 43% of their mean size (mark 50%); the sign is right in 10, 11, 10, 9 and 10 of 11 (mark 80%). That passes.", "A ferroelectric cell's permittivity is that of one frozen domain. So a dopant or strain that makes it more polar can lower it here, and yet raise it at room temperature, by bringing the Curie point nearer. No such permittivity has a check against measurements.", "A finer k-mesh moved a soft mode's force constant by up to 0.1 eV/Å² in rutile, anatase and SrTiO₃, which is about 3% of a permittivity of 100, and 30% of one of 1,000. Equivalent axes can differ by as much. Four cases were repeated whole on finer meshes, which moved their gaps by under 1%.", "In the first 63 repeats in Quantum ESPRESSO, with other potentials, PBEsol's 1/ε differed by a median 3%. Soft crystals differed more: KTaO₃'s permittivity was about 330 here and 2,500 there, and BaO's 109 and 75.", "A doped cell is one arrangement, and not an average over them. So the arrangement, and the cell's shape, can decide the sign of a change, and of a trend with the share.", "The learned potential slightly favours polar forms. Of the first 135 cells that were searched again from another seed, two ended lower, by 1 and 4 meV per formula unit. "], "static_permittivity_normal_to_the_film": {"r²SCAN+rVV10": 25.8, "PBEsol": 27.3, "LDA": 25.1}, "static_permittivity_along_a_b_c": {"r²SCAN+rVV10": [79.1, 79.1, 25.8], "PBEsol": [94.2, 94.2, 27.3], "LDA": [63.1, 63.1, 25.1]}, "mean_static_permittivity": {"r²SCAN+rVV10": 61.3, "PBEsol": 71.9, "LDA": 50.5}, "optical_permittivity_along_a_b_c": {"PBEsol on the r²SCAN+rVV10 structure": [6.56, 6.56, 5.95], "PBEsol": [6.55, 6.55, 5.94], "LDA": [6.58, 6.58, 5.95]}, "normal to the film": {"static_permittivity's_numerical_range": {"r²SCAN+rVV10": [25.6, 26.0], "PBEsol": [27.1, 27.5], "LDA": [25.0, 25.3]}, "permittivity_between_fields_of_±1_MV_per_cm": {"r²SCAN+rVV10": 25.8, "PBEsol": 27.2, "LDA": 25.1}, "polarisation_gained_in_each_field_uC_per_cm2": {"r²SCAN+rVV10": [2.19, 2.19], "PBEsol": [2.32, 2.32], "LDA": [2.13, 2.13]}, "energy_stored_in_each_field_J_per_cm3": {"r²SCAN+rVV10": [1.09, 1.09], "PBEsol": [1.15, 1.15], "LDA": [1.06, 1.06]}}, "soft_mode_along_a_b_c_per_cm": {"r²SCAN+rVV10": [99, 99, 306], "PBEsol": [88, 88, 294], "LDA": [108, 108, 309]}, "its_share_of_the_ions'_permittivity": {"r²SCAN+rVV10": [0.32, 0.32, 0.45], "PBEsol": [0.36, 0.36, 0.46], "LDA": [0.19, 0.19, 0.42]}, "the_cell's_lowest_and_highest_optical_vibration_per_cm": {"PBEsol": [56, 830]}, "gap_eV": {"r²SCAN+rVV10": 2.54, "PBEsol": 2.15, "LDA": 2.12, "HSE06": 3.68, "dielectric-dependent hybrid": 3.56}, "dielectric-dependent_hybrid's_share_of_exact_exchange": 0.157, "space_group": {"r²SCAN+rVV10": "P-42m", "PBEsol": "P-42m", "LDA": "P-42m"}, "a_b_c_A": {"r²SCAN+rVV10": [3.801, 3.801, 9.701], "PBEsol": [3.796, 3.796, 9.721], "LDA": [3.768, 3.768, 9.634]}, "angles_deg": {"r²SCAN+rVV10": [90.0, 90.0, 90.0], "PBEsol": [90.0, 90.0, 90.0], "LDA": [90.0, 90.0, 90.0]}, "volume_per_formula_unit_A3": {"r²SCAN+rVV10": 35.05, "PBEsol": 35.01, "LDA": 34.2}, "mean_polar_shift_of_Ti_along_a_b_c_A": {"r²SCAN+rVV10": [0.0, 0.0, 0.0], "PBEsol": [0.0, 0.0, 0.0], "LDA": [0.0, 0.0, 0.0]}, "as_a_film": {"normal_along_a_b_c": [0.0, 0.0, 1.0], "mean_stress_in_the_plane_GPa": {"r²SCAN+rVV10": 0.0, "PBEsol": 0.0, "LDA": 0.0}, "energy_over_the_stress-free_cell_meV_per_formula_unit": {"r²SCAN+rVV10": 0.0, "PBEsol": 0.0, "LDA": 0.0}}, "what_explains_them_in_r²SCAN+rVV10": {"by_element": {"Ti": {"mean_bond_A": 1.949, "shortest_bond_A": 1.898, "coordination": 5.9, "largest_shift_A": 0.08, "mean_PBEsol_born_charge_along_a_b_c_e": [6.49, 6.49, 5.56]}, "Zr": {"mean_bond_A": 2.06, "shortest_bond_A": 2.036, "coordination": 5.9, "largest_shift_A": 0.0, "mean_PBEsol_born_charge_along_a_b_c_e": [5.91, 5.91, 5.82]}, "O": {"largest_shift_A": 0.12, "mean_PBEsol_born_charge_along_a_b_c_e": [-3.21, -3.21, -2.8]}}, "framework's_bonds": {"ideal": 48, "lost": 0, "new": 0}, "valence_edge": {"over_the_mean_potential_at_the_oxygen_cores_eV": 122.28, "elements'_shares": {"O": 0.97}}, "conduction_edge": {"over_the_mean_potential_at_the_oxygen_cores_eV": 124.82, "elements'_shares": {"Ti": 0.97}}}, "changes": {"from": "anatase TiO₂ with 1 Zr for Ti in 8 formula units, stress-free", "1000 over the mean static permittivity": {"r²SCAN+rVV10": 0.0, "PBEsol": 0.0, "LDA": 0.0, "methods_agree_on_the_sign": "too close to tell"}, "the gap, in eV": {"r²SCAN+rVV10": 0.0, "PBEsol": 0.0, "LDA": 0.0, "HSE06": 0.0, "dielectric-dependent hybrid": 0.0, "methods_agree_on_the_sign": "too close to tell"}}, "r²SCAN+rVV10_structure": {"cell_A": [[3.801, 3.801, 0.0], [3.801, -3.801, 0.0], [0.0, 0.0, -9.701]], "fractional_positions": {"Ti": "0.0000 0.5000 0.5000; 0.2472 0.2528 0.2424; 0.0000 0.0000 0.0000; 0.2472 0.7472 0.7576; 0.7528 0.2528 0.7576; 0.7528 0.7472 0.2424; 0.5000 0.5000 0.0000", "Zr": "0.5000 0.0000 0.5000", "O": "0.0000 0.5000 0.2858; 0.0000 0.5000 0.7142; 0.0000 0.0000 0.7966; 0.5000 0.0000 0.2814; 0.2489 0.2511 0.0396; 0.2406 0.2594 0.4478; 0.5000 0.0000 0.7186; 0.0000 0.0000 0.2034; 0.2406 0.7406 0.5522; 0.2489 0.7489 0.9604; 0.5000 0.5000 0.7966; 0.7594 0.2594 0.5522; 0.7511 0.7489 0.0396; 0.7594 0.7406 0.4478; 0.7511 0.2511 0.9604; 0.5000 0.5000 0.2034"}}, "run_times": ["a search with the learned potential PET-MAD, 2 runs (24 atoms): 84 to 85 s each on 16 vCPUs (AMD EPYC).", "PBEsol relaxation in VASP, 4 runs (24 atoms): 118 to 190 s each on 16 vCPUs (AMD EPYC).", "PBEsol forces on displaced atoms in VASP, 2 runs (24 atoms): 900 to 1,452 s each on 16 vCPUs (AMD EPYC).", "r²SCAN+rVV10 relaxation in VASP, 2 runs (24 atoms): 534 to 705 s each on 16 vCPUs (AMD EPYC, Intel Xeon).", "PBEsol permittivity and Born charges by perturbation theory in VASP, 3 runs (24 atoms): 514 to 752 s each on 16 vCPUs (AMD EPYC).", "r²SCAN+rVV10 forces on displaced atoms in VASP, 4 runs (24 atoms): 739 to 1,053 s each on 16 vCPUs (AMD EPYC).", "r²SCAN+rVV10 relaxation under constant forces in VASP (24 atoms): 717 s on 16 vCPUs (AMD EPYC).", "r²SCAN+rVV10 levels on a fine mesh in VASP (24 atoms): 632 s on 16 vCPUs (AMD EPYC).", "PBEsol relaxation under constant forces in VASP (24 atoms): 145 s on 16 vCPUs (AMD EPYC).", "PBEsol levels on a fine mesh in VASP, 3 runs (24 atoms): 247 to 350 s each on 16 vCPUs (AMD EPYC).", "LDA relaxation in VASP, 2 runs (24 atoms): 184 to 194 s each on 16 vCPUs (AMD EPYC).", "LDA forces on displaced atoms in VASP, 2 runs (24 atoms): 413 to 452 s each on 16 vCPUs (AMD EPYC).", "LDA permittivity and Born charges by perturbation theory in VASP (24 atoms): 476 s on 16 vCPUs (AMD EPYC).", "LDA relaxation under constant forces in VASP (24 atoms): 123 s on 16 vCPUs (Intel Xeon).", "LDA levels on a fine mesh in VASP (24 atoms): 255 s on 16 vCPUs (AMD EPYC).", "HSE06 single point in VASP, 2 runs (24 atoms): 667 to 811 s each on 32 vCPUs (AMD EPYC).", "dielectric-dependent hybrid single point in VASP (24 atoms): 546 s on 32 vCPUs (AMD EPYC)."]}